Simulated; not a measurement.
{"formula": "Y2Fe3Al", "space_group": "P6_3/mmc", "property": "altermagnetism and spin splitting", "method": {"name": "r²SCAN", "program": "dft", "known_error": "Its classing of a given order agreed with a second analysis for all 137 antiferromagnets in our tests, so it is as sure as the calculated order and structure."}, "notes": ["In the calculated order, spins are parallel out to 4.58 Å, and opposed in all of the Fe–Fe pairs at 4.61 Å and in 2/5 at 5.29 Å. The real crystal's pattern can be another.", "The remaining notes are on the crystal's structure and ground state.", "r²SCAN puts the magnetic metals Cr, Fe and Co too low in energy beside many of their compounds, so one that has been made can seem unstable, most of all where that element is among its competing phases.", "r²SCAN can give a metal moments that are too large, or that the real one lacks, and can choose the wrong order."], "values": {"is_altermagnet": false, "largest_spin_moment_within_a_sphere_μB": 2.63, "best_other_order_less_best_altermagnet_meV_per_magnetic_atom": -205}, "structure": {"cell": {"a": 5.292, "c": 8.684}, "sites": [["Y", "4f", "1/3", "2/3", 0.0641], ["Fe", "6h", 0.8312, 0.6624, 0.25], ["Al", "2a", 0, 0, 0]], "relaxed_in": "r²SCAN", "starting_structure": "a guess, made by putting other elements into a known structure and scaling its cell"}, "ground_state": {"method": "r²SCAN", "program": "dft", "energy_above_hull_meV_per_atom": 53, "magnetic_order": "antiferromagnetic"}, "notes_on_the_results": {"notes": ["It isn't an altermagnet, since an inversion takes one spin's atoms to the other's, which makes the two spins' bands the same at every k-point. Of the orders that were searched, the best altermagnet lies 205 meV per Fe higher. That compares the best order of each sort on the structure and k-points of the search's rougher runs, and so leaves out what each gains by relaxing."]}}